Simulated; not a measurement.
{"formula": "NbFeP", "space_group": "Pnma", "property": "electric field gradients and quadrupole couplings", "method": {"name": "r²SCAN", "program": "dft", "known_error": "In our tests on 74 crystals, 83 quadrupole couplings of various elements lay typically 10% from the measured ones, and within 25% four times in five, though small ones can be far off."}, "notes": ["The gradients are for atoms at rest. Vzz is the tensor's principal value of largest size. A coupling is the size of eQVzz/h, for the isotope's tabulated quadrupole moment Q (Stone, IAEA, INDC(NDS)-0833, 2021)."], "caution": "Some of these results are doubtful; see the notes after them.", "structure": {"cell": {"a": 6.12, "b": 3.577, "c": 6.892}, "sites": [["Nb", "4c", 0.0201, 0.25, 0.1774], ["Fe", "4c", 0.1407, 0.25, 0.5628], ["P", "4c", 0.2792, 0.25, 0.8828]], "relaxed_in": "r²SCAN", "starting_structure": "a calculated one from the Materials Project"}, "values": {"sites": {"Nb": {"Vzz_1e21_V_per_m2": -5.34, "asymmetry": 0.41, "Vzz_axis": "towards a neighbouring Fe", "isotope": "93Nb", "quadrupole_coupling_size_MHz": 41.3, "highest_NQR_line_MHz": 6.79}, "Fe": {"Vzz_1e21_V_per_m2": 2.07, "asymmetry": 0.96}, "P": {"Vzz_1e21_V_per_m2": 1.38, "asymmetry": 0.8}}}, "ground_state": {"method": "r²SCAN", "program": "dft", "energy_above_hull_meV_per_atom": 0, "magnetic_order": "none"}, "notes_on_the_results": {"notes": ["By Löwdin's projections, Nb's d orbitals hold 4.46 electrons, and dxy + dx²−y² − (dxz + dyz)/2 − dz² is −0.10, with z along the axis of Vzz. These counts move charge from anions to cations, so they compare only between sites with like neighbours, and to about 0.03 electron. A positive imbalance makes Vzz more positive, but uneven p orbitals, which aren't counted, often outweigh it.", "At Fe and P, a coarser mesh of k-points may change the gradient by up to a quarter, or by 0.04 × 10²¹ V/m² where it is small.", "Where the asymmetry is near 1, Vzz's sign and axis say little."]}, "run_times": {"this_property": ["r²SCAN single point with electric field gradients (12 atoms, 1,232 k-points): 11 s on 16 vCPUs (AMD EPYC).", "r²SCAN single point with electric field gradients (12 atoms, 588 k-points): 16 s on 4 vCPUs (AMD EPYC).", "r²SCAN single point (12 atoms, 588 k-points): 20 s on 4 vCPUs (AMD EPYC).", "Together these used 5.3 vCPU-minutes."]}}